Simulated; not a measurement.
{"formula": "Zn2PI", "space_group": "I-42d", "property": "band gap", "method": {"name": "HSE06, without phonons or spin–orbit coupling, but for the values that name the coupling", "program": "dft", "known_error": "In our tests on 150 semiconductors to which it gave 1 to 4 eV, HSE06 missed the measured gap by 0.3 eV on average, and was up to about 1 eV too narrow in ionic ones."}, "notes": ["The change that spin–orbit coupling makes to the gap is from HSE06 made self-consistent with it.", "In our tests on 16 gaps under 4 eV, HSE06 with the coupling was 0.2 eV narrower than measured on average, and it can be 1 eV narrower in an ionic crystal."], "structure": {"cell": {"a": 5.904, "c": 11.578}, "sites": [["Zn", "8d", 0.1627, 0.25, 0.125], ["P", "4a", 0, 0, 0], ["I", "4b", 0, 0, 0.5]], "relaxed_in": "r²SCAN+rVV10", "starting_structure": "a calculated one from the Open Quantum Materials Database"}, "values": {"band_gap_eV": 2.9, "gap_type": "direct", "valence_top_at": "Γ", "conduction_bottom_at": "Γ", "least_direct_gap_eV": 2.9, "band_gap_with_spin_orbit_eV": 2.74, "least_direct_gap_with_spin_orbit_eV": 2.74}, "ground_state": {"method": "r²SCAN+rVV10", "program": "dft", "energy_above_hull_meV_per_atom": 0, "band_gap_eV": 2.4, "band_gap_with_spin_orbit_eV": 2.26, "magnetic_order": "none"}, "run_times": {"this_property": ["HSE06 single point with band energies (8 atoms, 75 k-points, bands at 3 k-points): 17 s on 16 vCPUs (Intel Xeon).", "HSE06 single point (8 atoms, 16 k-points): 7 s on 16 vCPUs (AMD EPYC).", "HSE06+SOC single point (8 atoms, 16 k-points): 21 s on 16 vCPUs (AMD EPYC).", "Together these used 12 vCPU-minutes."]}}